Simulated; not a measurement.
{"formula": "Cd2GeSiP4", "space_group": "I-4", "property": "shifts of the vibrations at Γ with pressure", "method": {"name": "harmonic modes at Γ, from force constants by perturbation theory in r²SCAN, in cells with 2% less and more volume, with the shape and atoms relaxed", "program": "The DFT code, with our own scripts for the modes and their slopes", "known_error": "In our tests on 14 insulators without moments, half of 62 measured slopes, all under 10 cm⁻¹ per GPa, were met within 0.4, and nine in ten within 1.1."}, "notes": ["A Grüneisen parameter is −d ln ν/d ln V, and a slope is that times the frequency over the bulk modulus, both at zero pressure and 0 K.", "In our tests, two codes' Grüneisen parameters differed by up to 0.15 for lines above 170 cm⁻¹, and mostly by up to 0.4 for those from 90 to 150, and none under 90 was compared. For a line near 90 cm⁻¹ that pressure softens fast, they were −5.9 and −4.4.", "Polar modes are taken at their transverse frequencies.", "The remaining notes are on the crystal's structure and ground state.", "The gap in r²SCAN is typically 20 to 30% too narrow, by our tests."], "structure": {"cell": {"a": 5.728, "c": 10.65}, "sites": [["Cd", "2a", 0, 0, 0], ["Cd", "2c", 0, 0.5, 0.25], ["Ge", "2b", 0, 0, 0.5], ["Si", "2d", 0, 0.5, 0.75], ["P", "8g", 0.2101, 0.2561, 0.628]], "relaxed_in": "r²SCAN", "starting_structure": "a calculated one from the Open Quantum Materials Database"}, "values": {"highest_mode_slope_cm-1_per_GPa": 8.2, "highest_mode_gruneisen_parameter": 1.39, "least_gruneisen_parameter_of_modes_from_50_cm-1": -1.1, "modes": [{"frequency_cm-1": 67, "symmetry": "E", "allowed_in": "Raman and infrared", "gruneisen_parameter": -1.1, "slope_cm-1_per_GPa": -0.9, "kinetic_energy_and_motion": "Cd 81%"}, {"frequency_cm-1": 86, "symmetry": "B", "allowed_in": "Raman and infrared", "gruneisen_parameter": 0.5, "slope_cm-1_per_GPa": 0.5, "kinetic_energy_and_motion": "Cd 85%"}, {"frequency_cm-1": 98, "symmetry": "B", "allowed_in": "Raman and infrared", "gruneisen_parameter": 0.4, "slope_cm-1_per_GPa": 0.5, "kinetic_energy_and_motion": "Cd 47%, Ge 25%, P 16%"}, {"frequency_cm-1": 133, "symmetry": "E", "allowed_in": "Raman and infrared", "gruneisen_parameter": 0.7, "slope_cm-1_per_GPa": 1.1, "kinetic_energy_and_motion": "Ge 37%, Cd 36%, P 19%"}, {"frequency_cm-1": 216, "symmetry": "E", "allowed_in": "Raman and infrared", "gruneisen_parameter": 0.89, "slope_cm-1_per_GPa": 2.5, "kinetic_energy_and_motion": "P 36%, Si 26%, Ge 20%"}, {"frequency_cm-1": 261, "symmetry": "B", "allowed_in": "Raman and infrared", "gruneisen_parameter": 0.87, "slope_cm-1_per_GPa": 2.9, "kinetic_energy_and_motion": "P 42%, Ge 34%"}, {"frequency_cm-1": 281, "symmetry": "E", "allowed_in": "Raman and infrared", "gruneisen_parameter": 1.36, "slope_cm-1_per_GPa": 4.9, "kinetic_energy_and_motion": "P 86%"}, {"frequency_cm-1": 296, "symmetry": "A", "allowed_in": "Raman", "gruneisen_parameter": 1.08, "slope_cm-1_per_GPa": 4.1, "kinetic_energy_and_motion": "P 100%"}, {"frequency_cm-1": 302, "symmetry": "B", "allowed_in": "Raman and infrared", "gruneisen_parameter": 0.74, "slope_cm-1_per_GPa": 2.9, "kinetic_energy_and_motion": "P 76%, Si 16%"}, {"frequency_cm-1": 316, "symmetry": "A", "allowed_in": "Raman", "gruneisen_parameter": 1.29, "slope_cm-1_per_GPa": 5.2, "kinetic_energy_and_motion": "P 100%"}, {"frequency_cm-1": 359, "symmetry": "E", "allowed_in": "Raman and infrared", "gruneisen_parameter": 1.39, "slope_cm-1_per_GPa": 6.4, "kinetic_energy_and_motion": "P 74%, Ge 23%; stretches Ge–P"}, {"frequency_cm-1": 367, "symmetry": "A", "allowed_in": "Raman", "gruneisen_parameter": 1.38, "slope_cm-1_per_GPa": 6.5, "kinetic_energy_and_motion": "P 100%"}, {"frequency_cm-1": 372, "symmetry": "B", "allowed_in": "Raman and infrared", "gruneisen_parameter": 1.38, "slope_cm-1_per_GPa": 6.6, "kinetic_energy_and_motion": "P 84%; stretches Ge–P"}, {"frequency_cm-1": 460, "symmetry": "B", "allowed_in": "Raman and infrared", "gruneisen_parameter": 1.42, "slope_cm-1_per_GPa": 8.3, "kinetic_energy_and_motion": "Si 51%, P 49%; stretches Si–P"}, {"frequency_cm-1": 463, "symmetry": "E", "allowed_in": "Raman and infrared", "gruneisen_parameter": 1.39, "slope_cm-1_per_GPa": 8.2, "kinetic_energy_and_motion": "Si 56%, P 43%; stretches Si–P"}], "bulk_modulus_GPa": 78, "percent_change_of_axes_for_1_percent_of_volume": {"a": 0.32, "c": 0.37}}, "ground_state": {"method": "r²SCAN", "program": "dft", "energy_above_hull_meV_per_atom": 0, "magnetic_order": "none"}, "notes_on_the_results": {"notes": ["A separate calculation of its harmonic spectrum, by frozen waves, found no imaginary mode at its own wavevectors."]}, "run_times": {"this_property": ["r²SCAN relaxation in a fixed cell, 5 runs (8 atoms, 245 k-points): from 7 s (1 step) to 10 s (3 steps) on 16 vCPUs (AMD EPYC), summing to 44 s.", "r²SCAN DFPT Γ-point phonons with their ground state, 3 runs (8 atoms, 5×5×5 k-mesh): 17 to 22 s each on 16 vCPUs (AMD EPYC), summing to 58 s.", "Together these used 27 vCPU-minutes."]}}